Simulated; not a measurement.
{"formula": "PN2H", "space_group": "P2_12_12_1", "property": "lattice thermal conductivity", "of": {"temperature_K": 300}, "method": {"name": "the phonons' Boltzmann equation with three-phonon, four-phonon and isotope scattering, and wave-like tunnelling between branches, on forces from r²SCAN", "program": "The DFT code, phono3py 4.13 and FourPhonon 1.3, with our own scripts for the force constants", "known_error": "In our tests near 300 K, some in PBEsol, crystals that were too anharmonic for this method or had imaginary modes came out at 0.3 to 4 times the measured value."}, "notes": ["The crystal is taken as perfectly ordered, and any mixing of its elements on one kind of site, as in a solid solution, would usually lower the conductivity, and greatly if their masses differ widely.", "An element's sites are numbered in the order in which the structure lists them.", "Wavevectors q are in the reciprocal axes of the conventional cell.", "The remaining notes are on the crystal's structure and ground state.", "The gap in r²SCAN is typically 20 to 30% too narrow, by our tests."], "caution": "Some of these results are doubtful; see the notes after them.", "structure": {"cell": {"a": 4.682, "b": 4.697, "c": 7.045}, "sites": [["P", "4a", 0.0191, 0.2395, 0.3849], ["N", "4a", 0.1473, 0.4827, 0.2359], ["N", "4a", 0.2134, 0.8986, 0.9894], ["H", "4a", 0.1467, 0.5492, 0.6944]], "relaxed_in": "r²SCAN", "starting_structure": "a calculated one from the Materials Project"}, "values": {"conductivity_W_per_m_K": null}, "ground_state": {"method": "r²SCAN", "program": "dft", "energy_above_hull_meV_per_atom": 0, "magnetic_order": "none"}, "notes_on_the_results": {"notes": ["The conductivity isn't settled, since the calculation gives its phonons a mean width of 38.7% of their frequencies, counting none as over 100%, which is too wide for the method, whose limit is 8%. That width may be the method's error, since the crystal has stiff bonds, with phonons up to 3446 cm⁻¹, and where such bonds swing, as in a molecular ion, this method can overstate four-phonon scattering. Without four-phonon scattering, whose calculated rates are unsure once they are so high, the mean width would be 1.0%. The fitted force constants give no imaginary phonon.", "The solution itself came to 6.99 W/(m K), as a mean over directions. That and the figures below may be far off, and count as no values. In our tests, crystals that were too anharmonic mostly came out at 0.4 to 0.9 times their measured conductivities, but CuI at 4 times. The force constants were fitted to the forces in 86 randomly displaced supercells, with Born charges found by perturbation theory with r²SCAN.", "By direction, the solution came to 8.32 W/(m K) along a, 6.95 along b and 5.70 along c.", "The heat capacity is 2.01 MJ/(m³ K). In displacements as large as classical thermal motion's, the cubic forces are 12% of the harmonic ones. The strongest bonds set that figure, which says little of a loosely held atom. Over all the modes, most of which carry little heat, the phonons' widths are on average 38.7% of their frequencies, and would be 1.0% without four-phonon scattering. Four-phonon collisions make 70% of the scattering of those that carry the heat.", "Half of the heat is carried by phonons below 115 cm⁻¹, and nine tenths below 211, in a spectrum that reaches 3446 and whose widest gap runs from 1386 to 3415. Half is carried by free paths of over 14 nm, in modes that hold 1.9% of the heat capacity. Half is carried by phonons that are faster than 5.3 km/s, and half by those that live longer than 2.9 ps. These medians follow whichever modes still carry the heat, so more scattering can raise them.", "By frequency, in steps of 50 cm⁻¹ from zero, the shares of the heat are 10, 33, 25, 20, 7 and 2%, with 4% above 300. By branch, counted from the lowest at each wavevector, the first 6 carry 21, 29, 22, 14, 8 and 3%, and the other 42 together 5%.", "These are the 8 modes with the largest shares of the heat on this mesh of 405 wavevectors, each with its number of equivalent wavevectors, its frequency, speed and lifetime, and their joint share: branch 2 at q = (1/9, 0, 1/5), ×4, 65 cm⁻¹, 5.5 km/s, 20 ps, 4.3%; branch 3 at q = (0, 0, 1/5), ×2, 76 cm⁻¹, 7.9 km/s, 14 ps, 3.9%; branch 2 at q = (1/9, 1/9, 0), ×4, 67 cm⁻¹, 5.6 km/s, 16 ps, 3.1%; branch 2 at q = (1/9, 1/9, 1/5), ×8, 84 cm⁻¹, 5.8 km/s, 7.8 ps, 3.1%; branch 3 at q = (0, 1/9, 0), ×2, 59 cm⁻¹, 7.3 km/s, 16 ps, 3.0%; branch 1 at q = (1/9, 1/9, 0), ×4, 59 cm⁻¹, 5.7 km/s, 11 ps, 2.3%; branch 2 at q = (0, 1/9, 0), ×2, 44 cm⁻¹, 5.5 km/s, 20 ps, 2.1%; branch 1 at q = (0, 1/9, 0), ×2, 31 cm⁻¹, 3.9 km/s, 35 ps, 1.9%. The modes nearest Γ also stand for the longer waves that the mesh misses, so their shares, and those of the lowest frequencies, depend on the mesh. The four-phonon rates are sampled at random, so the lifetime and share of a mode that is scattered mostly that way can be far off.", "It would be the same with one isotope of each element, and the same by relaxation times, which treat every collision as resisting the flow. Tunnelling between modes gives 11% of it, or 0.79 W/(m K), which is left out of the shares of the heat above. Our own correction for the longest sound waves, which phono3py's mesh samples poorly, gives 12% of the conductivity. In grains of 100 nm, whose walls scatter every phonon, it is 5.54 W/(m K), or 79% as much. Of the heat in those grains, tunnelling aside, half is carried below 131 cm⁻¹ and nine tenths below 225, and the lowest three branches carry 65%. With the bulk crystal's tunnelling, the conductivity within such a grain is 6.98 W/(m K) along a, 5.39 along b and 4.26 along c. Tunnelling isn't calculated again for the mean values with one isotope of each element and in grains, but is held at 0.79 W/(m K). No value is given without four-phonon scattering, since it came out over three times as high or unphysical, as can happen where a mode has almost no three-phonon decay on the mesh.", "By the fitted force constants, the lowest optical mode at Γ is 100 cm⁻¹, with 71% of its kinetic energy on N (61% on N2 and 10% on N1) and 25% on P; and the lowest mode of the waves that double the cell, at q = (0, 0, 1/2), is 93 cm⁻¹, with 59% of its kinetic energy on N (32% on N2 and 27% on N1) and 36% on P.", "At 300 K its phonons are strongly damped. Heat then also shifts their frequencies, which is left out, and can change the value by a third or more. The widths and the four-phonon share may be too high, and the conductivity too low, since the crystal has stiff bonds, with phonons up to 3446 cm⁻¹, and where such bonds swing, as in a molecular ion, this method can overstate four-phonon scattering. Hydrogen's zero-point motion is large, and its effect on the force constants is left out. In our test, r²SCAN gave LiH 1.5 times its measured conductivity, and NaH 3 times a pressed pellet's.", "A separate calculation of its harmonic spectrum, by frozen waves, found no imaginary mode at its own wavevectors."]}, "run_times": {"this_property": ["Drawing of randomly displaced supercells: 2 s on 4 vCPUs (AMD EPYC).", "r²SCAN single point, 40 runs: from 8 s (48 atoms, 6 k-points) to 21 s (80 atoms, 4 k-points) on 4 vCPUs (AMD EPYC), summing to 8.6 min.", "r²SCAN single point, 50 runs: from 6 s (64 atoms, 2×2×2 k-mesh) to 15 s (80 atoms, 2×2×2 k-mesh) on 16 vCPUs, summing to 7.2 min.", "r²SCAN DFPT permittivity and Born charges with their ground state (16 atoms, 72 k-points, further k-points of its own for the field's response): 8 s on 16 vCPUs (AMD EPYC).", "phono3py and FourPhonon, phonon Boltzmann transport with three-phonon scattering and randomly sampled four-phonon processes, after a fit of force constants to given forces (16 atoms, 405 three-phonon q-points): 4.8 min on 16 vCPUs (Intel Xeon).", "Together these used 3.8 vCPU-hours."]}}